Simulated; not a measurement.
{"formula": "RbK2Mn2F7", "space_group": "I4/mmm", "property": "orbital make-up of the electronic states", "method": {"name": "r²SCAN+U (U = 1.7 eV on Mn), with Löwdin's projections of the states", "program": "our DFT code", "known_error": "In our tests on eleven compounds of Cr to Ni, VASP's U, which acts on other orbitals than our DFT code's, gave the d states 1 to 9 points more of the valence edge, in one made the lowest empty state another band's, and moved the d states' centre up by up to 0.4 eV and the anion's p down by up to 0.6 in the five where those were compared, while another choice of orbitals often changes a share by 10 to 60% of itself."}, "notes": ["Our DFT code projects the states on free atoms' orbitals, made orthogonal by Löwdin's method, and our own script averages over energy, so counts and shares are approximate.", "A shell's centre is the mean energy of the middle 80% of its filled states, over all its element's atoms, and its marks are the means around their 10% and 90% points. Its count includes its share of the bonds, so a formally empty shell has one too.", "What a shell has below the lowest energy that is counted, as in the 2s bands of N, O and F, is left out, so its count can be short.", "Energies are from the valence-band top, and states are counted down to −12 eV, or −17 for Rb 4p and K 3p. A shell may have gaps between its marks, so its centre is a mean and needn't be a level. Weight in a distant band can pull a mark far out, and the centre too.", "The U lowers the filled states of the shell that it acts on and raises the empty ones, so these figures depend on its size.", "The shares of the highest filled and the lowest empty state are means over any states that are degenerate with them. Those within 0.3 eV can differ, since a flatter band nearby can outweigh that state.", "These states are calculated without spin–orbit coupling, which would split Rb 4p.", "The remaining notes are on the crystal's structure and ground state.", "In our tests on five chlorides and bromides, the gap in r²SCAN with a U was up to 1.5 eV too narrow. We have tested no fluoride, whose gap may be several eV too narrow.", "r²SCAN+U can choose the wrong magnetic order, or give one to a crystal that really has none."], "caution": "Some of these results are doubtful; see the notes after them.", "structure": {"cell": {"a": 4.213, "c": 21.635}, "sites": [["Rb", "2a", 0, 0, 0], ["K", "4e", 0, 0, 0.1855], ["Mn", "4e", 0, 0, 0.4008], ["F", "2b", 0, 0, 0.5], ["F", "4e", 0, 0, 0.3044], ["F", "8g", 0, 0.5, 0.0986]], "relaxed_in": "r²SCAN+U (U = 1.7 eV on Mn)", "starting_structure": "a calculated one from the Materials Project"}, "values": {"filled_shells": {"Rb 4p": {"electrons_per_atom": 6.0, "centre_eV": -9.66, "lower_mark_eV": -9.8, "upper_mark_eV": -9.4}, "K 3p": {"electrons_per_atom": 6.0, "centre_eV": -12.47, "lower_mark_eV": -12.5, "upper_mark_eV": -12.4}, "Mn 3d": {"electrons_per_atom": 5.2, "centre_eV": -1.65, "lower_mark_eV": -5.0, "upper_mark_eV": -0.1}, "F 2p": {"electrons_per_atom": 5.8, "centre_eV": -3.95, "lower_mark_eV": -5.3, "upper_mark_eV": -2.7}}, "shares_within_0.3_eV_of_the_valence_band_top_percent": {"Mn 3d": 72, "F 2p": 25, "the rest": 3}, "shares_within_0.3_eV_of_the_conduction_band_bottom_percent": {"F 2p": 2, "the rest": 98}, "shares_of_the_highest_filled_state_percent": {"Mn 3d": 69, "F 2p": 29, "the rest": 2}, "shares_of_the_lowest_empty_state_percent": {"the rest": 100}}, "ground_state": {"method": "r²SCAN+U", "program": "our DFT code", "energy_above_hull_meV_per_atom": 0, "magnetic_order": "antiferromagnetic"}, "notes_on_the_results": {"notes": ["The highest energy at which Rb 4p holds most of the states is −9.47 eV, and the next band begins 3.15 eV above that. The highest energy at which K 3p holds most of the states is −12.37 eV, and the next band begins 2.50 eV above that.", "The rest of the states lies in shells that aren't named, such as most elements' outer s, or in no orbital, as between the atoms. At the conduction-band bottom it is so large that the named shells are a poor description. Most metals' empty p shells aren't projected on, so their neighbours' counts and shares take in part of that weight."]}, "run_times": {"this_property": ["Our DFT code, r²SCAN+U single point with density of states (24 atoms, 5×5×5 k-mesh, 10×10×10 k-mesh for the density of states, spin-polarised): 2.0 min on 16 vCPUs (AMD EPYC)."]}}